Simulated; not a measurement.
{"formula": "LuNi4Sn", "space_group": "F-43m", "property": "orbital make-up of the electronic states", "method": {"name": "r²SCAN, with Löwdin's projections of the states", "program": "our DFT code", "known_error": "In our tests on 61 crystals, our DFT code and VASP agreed within 0.05 eV on a centre and 1 point on a share nine times in ten, but another choice of orbitals often changes a share by 10 to 60% of itself, and typically moves a centre by 0.1 eV, or by 0.3 for an early metal's d and 0.7 for a metal's p."}, "notes": ["Our DFT code projects the states on free atoms' orbitals, made orthogonal by Löwdin's method, and our own script averages over energy, so counts and shares are approximate.", "A shell's centre is the mean energy of the middle 80% of its filled states, over all its element's atoms, and its marks are the means around their 10% and 90% points. Its count includes its share of the bonds, so a formally empty shell has one too.", "Energies are from the Fermi level, and states are counted down to −12 eV, or −17 for Lu 5d, Sn 5s and Sn 5p. A shell may have gaps between its marks, so its centre is a mean and needn't be a level. Weight in a distant band can pull a mark far out, and the centre too.", "Densities of states are of both spins, and are converged to about 5%, except beside narrow peaks and in dips. Those at the Fermi level are averaged over about 0.1 eV, so beside a steep edge they take in its tail.", "The rest of the states lies in shells that aren't named, such as most elements' outer s, or in no orbital, as between the atoms. Most metals' empty p shells aren't projected on, so their neighbours' counts and shares take in part of that weight.", "The d shell of Lu is wide enough to take in part of the neighbours' states, so its weight in the filled states and at the Fermi level can be too high.", "r²SCAN puts Lu's filled 4f levels too high, so their centre is too shallow.", "These states are calculated without spin–orbit coupling, which would split Lu 4f and Sn 5p."], "values": {"filled_shells": {"Lu 5d": {"electrons_per_atom": 2.6, "centre_eV": -3.24, "lower_mark_eV": -7.1, "upper_mark_eV": -1.0}, "Lu 4f": {"electrons_per_atom": 14.0, "centre_eV": -4.5, "lower_mark_eV": -4.6, "upper_mark_eV": -4.4}, "Ni 3d": {"electrons_per_atom": 8.9, "centre_eV": -1.91, "lower_mark_eV": -3.5, "upper_mark_eV": -0.7}, "Sn 5s": {"electrons_per_atom": 1.3, "centre_eV": -8.51, "lower_mark_eV": -9.9, "upper_mark_eV": -3.1}, "Sn 5p": {"electrons_per_atom": 2.9, "centre_eV": -4.17, "lower_mark_eV": -6.3, "upper_mark_eV": -1.2}}, "states_at_the_fermi_level_per_eV_per_atom": 0.69, "mean_states_per_eV_per_atom_in_ranges_from_the_fermi_level": {"−1.5 to 0 eV": 1.69, "−0.3 to 0 eV": 0.93, "0 to 0.3 eV": 0.76, "0 to 1.5 eV": 0.38}, "shares_at_the_fermi_level_percent": {"Ni 3d": 64, "Sn 5p": 12, "Lu 5d": 6, "Sn 5s": 1, "the rest": 16}, "states_at_the_fermi_level_per_eV_per_atom_of_its_element": {"Lu 5d": 0.27, "Lu 4f": 0.008, "Ni 3d": 0.66, "Sn 5s": 0.036, "Sn 5p": 0.52}}, "structure": {"cell": {"a": 6.927}, "sites": [["Lu", "4a", 0, 0, 0], ["Ni", "16e", 0.6246, 0.6246, 0.6246], ["Sn", "4c", 0.25, 0.25, 0.25]], "relaxed_in": "r²SCAN", "starting_structure": "a measured one from the Crystallography Open Database"}, "ground_state": {"method": "r²SCAN", "program": "our DFT code", "energy_above_hull_meV_per_atom": 8, "magnetic_order": "none"}, "notes_on_the_results": {"notes": ["Within 1.5 eV of the Fermi level the density of states, per eV and atom and averaged over about 0.1 eV, is highest (3.19) at −1.10 eV. It stays above half of that from −1.33 to −0.68 eV. Within 1.5 eV of the Fermi level it is lowest (0.028) at +0.80 eV."]}, "run_times": {"this_property": ["Our DFT code, r²SCAN single point with density of states (6 atoms, 9×9×9 k-mesh, 17×17×17 k-mesh for the density of states): 54 s on 4 vCPUs (AMD EPYC)."]}}